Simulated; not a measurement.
{"formula": "Pu2H3Se", "space_group": "P6_3/mmc", "property": "relaxed structure and formation energy", "method": {"name": "r²SCAN", "program": "dft", "known_error": "On compounds of Pa to Cm in our tests, with or without rVV10, it missed over 50 measured formation enthalpies by 0.07 to 0.08 eV per atom and 147 volumes by 2.2% on average."}, "notes": ["A learned potential took the relaxation's first steps, and DFT finished it. No distortion of lower symmetry was looked for, except any that an order of spins or orbitals brings, so the crystal may be unstable against one.", "The values with spin–orbit coupling rest on a further run, with no atom moved and the spins started along c. All the others leave it out. With Pa to Cm we haven't tested the coupling's effect on the formation energy against measurement, and it can differ much between functionals and between programs.", "The hull is built from a list of measured and predicted phases of these elements, in the same method. Most of those were relaxed by a learned potential and then loosely by DFT, which in a few left the potential's cell as it was.", "In our tests the cohesive energies of Th to Cm missed by up to 1 eV per atom.", "The density takes Pu's mass number as 244.", "The states at the Fermi level are averaged over about 0.1 eV.", "The formation energy leaves out zero-point energy, which matters with so much hydrogen.", "A label such as H1 counts that element's sites, in the structure's order.", "Our list of phases has no other structure of this formula, so none was compared.", "A partly filled 5f shell has several states in r²SCAN, and a calculation can end in one that is up to 0.1 eV per atom above the lowest, with another gap and another ranking of the magnetic orders. In our tests, r²SCAN's volumes for metals with moments on plutonium ran from 6% too small to 10% too large.", "The moments on plutonium are the spins alone, without the orbital moment, which opposes the spin and is usually as large or larger. The real moments on plutonium, and their order, may be quite different, and in many such metals they vanish. With five 5f electrons plutonium's real moment is about 1 μB at most, and with six it is zero, so a larger spin here doesn't mean a larger real moment.", "Plutonium has no stable isotope, so this crystal is radioactive.", "DFT can miss strong correlation in the 5f bands of plutonium, so the real states at the Fermi level may be quite different.", "r²SCAN can give a metal moments that are too large, or that the real one lacks, and can choose the wrong order."], "values": {"formation_energy_eV_per_atom": -1.053, "energy_above_hull_meV_per_atom": 0, "cohesive_energy_eV_per_atom": 3.72, "band_gap_eV": 0.0, "states_at_fermi_level_per_eV_per_atom": 0.71, "unenhanced_sommerfeld_coefficient_mJ_per_K2_per_mol_of_atoms": 1.67, "density_g_per_cm3": 10.52, "volume_Å3_per_atom": 15.0, "magnetic_order": "ferromagnetic", "kind_of_order_is_decided_in_this_method": true, "net_moment_μB_per_formula_unit": 11.0, "formation_energy_with_spin_orbit_eV_per_atom": -1.022, "band_gap_with_spin_orbit_eV": 0.0, "states_at_fermi_level_with_spin_orbit_per_eV_per_atom": 0.74, "dimensions_of_bonding": 3, "is_polar": false, "nearest_neighbours_Å": {"Pu–H": 2.31, "H–H": 2.49, "Pu–Se": 3.03}, "neighbours": {"Pu": "7 H (3 at 2.31, 1 at 2.33 and 3 at 2.65 Å) and 3 Se at 3.03 Å", "H1": "6 H at 2.49 Å and 6 Pu at 2.65 Å", "H2": "4 Pu (3 at 2.31 and 1 at 2.33 Å)", "Se": "6 Pu at 3.03 Å"}, "shortest_distances_of_other_pairs_Å": {"Pu–Pu": 3.52}, "lowest_mixture_of_other_formulas": [{"formula": "PuH3", "space_group": "P6_3/mmc", "share_of_atoms": 0.667, "formation_energy_eV_per_atom": -0.592, "structure_is_from": "the Materials Project"}, {"formula": "PuSe", "space_group": "R-3m", "share_of_atoms": 0.333, "formation_energy_eV_per_atom": -1.94, "structure_is_from": "the Materials Project"}], "energy_above_that_mixture_meV_per_atom": -12}, "structure": {"cell": {"a": 3.951, "c": 13.315}, "sites": [["Pu", "4f", "1/3", "2/3", 0.1008], ["H", "2a", 0, 0, 0], ["H", "4f", "1/3", "2/3", 0.5743], ["Se", "2b", 0, 0, 0.25]], "relaxed_in": "r²SCAN", "before_relaxation": {"source": "a calculated one from the Alexandria database", "left_out_as_compressed": true, "compared_with": "the relaxed cell, which is over 3% larger"}}, "notes_on_the_results": {"notes": ["Through its 7 H and 3 Se, Pu shares faces with 10 Pu, and corners with 9 Pu.", "The formation energy is relative to distorted δ-Pu (not its usual form, antiferromagnetic in r²SCAN, unlike the real metal), H₂ molecules and trigonal Se.", "The relaxed crystal is itself among the listed phases, one from Alexandria."]}, "run_times": {"relaxation_and_ground_state": ["The learned potential PET-OMat, first guess at the structure, which DFT may not use (12 atoms): 8 s on 4 vCPUs (Intel Xeon).", "r²SCAN single point, 6 runs (12 atoms, spin-polarised): from 54 s (72 k-points) to 2.7 min (300 k-points, light settings) on 4 vCPUs (Intel Xeon), summing to 9.5 min.", "r²SCAN single point, 5 runs (spin-polarised, light settings): from 82 s (24 atoms, 150 k-points) to 3.1 min (48 atoms, 108 k-points) on 16 vCPUs (Intel Xeon), summing to 9.6 min.", "r²SCAN relaxation, 9 runs (spin-polarised): from 36 s (12 atoms, 300 k-points, 9 steps) to 30 min (48 atoms, 192 k-points, 2 steps) on 16 vCPUs, summing to 44 min.", "r²SCAN single point with band energies, 3 runs (12 atoms, 768 k-points, spin-polarised): from 16 s (bands at 33 k-points) to 56 s (bands at 32 k-points) on 16 vCPUs, summing to 93 s.", "r²SCAN single point with density of states (12 atoms, 192 k-points, 1,536-point k-mesh for the density of states, spin-polarised): 30 s on 16 vCPUs (Intel Xeon).", "r²SCAN+SOC single point with density of states (12 atoms, 192 k-points, 1,536-point k-mesh for the density of states): 7.1 min on 16 vCPUs (Intel Xeon).", "Together these used 17 vCPU-hours."]}}